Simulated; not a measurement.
{"formula": "CuSi2P3", "space_group": "Cc", "property": "point defect", "of": {"defect": "As on Si's site", "site": ["Si", "4a", 0.4834, 0.0824, 0.4958]}, "method": {"name": "HSE06 supercell at one k-point, with the atoms held where r²SCAN left them after a search in PBEsol, and corrected for its size", "program": "VASP 6.6.1, with our DFT code for the band gap and the permittivities, and pydefect 0.10.1 for the correction", "known_error": "Twenty donors' levels were 0.13 eV from measured ones on average, but the eight deeper than 0.1 eV were 0.3 off and the worst 1.2."}, "notes": ["Only the nearest neighbours are listed, so longer bonds may be left out."], "caution": "Some of these results are doubtful; see the notes after them.", "structure": {"cell": {"a": 6.383, "b": 11.104, "c": 6.389, "beta": 109.06}, "sites": [["Cu", "4a", 0, 0.0859, 0], ["Si", "4a", 0.0054, 0.249, 0.497], ["Si", "4a", 0.4834, 0.0824, 0.4958], ["P", "4a", 0.1176, 0.0832, 0.3729], ["P", "4a", 0.1245, 0.2526, 0.8769], ["P", "4a", 0.1267, 0.4183, 0.374]], "relaxed_in": "r²SCAN", "starting_structure": "a calculated one from the Alexandria database"}, "values": {"host_band_gap_eV": 0.98, "stable_charges": [1, 0], "transition_levels": [{"charges": "+1/0", "above_valence_band_eV": 0.84, "below_conduction_band_eV": 0.14}]}, "ground_state": {"method": "r²SCAN", "program": "our DFT code", "energy_above_hull_meV_per_atom": 0, "magnetic_order": "none"}, "notes_on_the_results": {"notes": ["Charges from +1 to −1 were calculated, in a supercell of 48 atoms whose images lie 9.8 Å apart. There, at one mean-value k-point, away from Γ, VASP relaxed twelve defect structures with PBEsol, and then, with r²SCAN, the best at each charge that the defect held. A relaxation stops, often at its first step in the second functional, once it is predicted to gain under 4 meV more in the first or 8 meV in the second, and that gain is counted. One that runs out of steps may have up to 50 meV left. The size correction (after Kumagai and Oba) uses a static permittivity of 12.4 to 13.1 by axis, from our DFT code's perturbation theory with r²SCAN. That functional gives this crystal a direct gap of only 0.52 eV, so the permittivity is a rough one, from a coarse k-mesh that avoids the points of high symmetry. Of two sites it is on the one that is lowest at a charge of +1, by 0.01 eV in PBEsol. Its other charges were started only there, and on another site its levels may differ.", "VASP then ran HSE06 on three of the defect's structures and on the perfect cell, with the atoms held. Those are the states that were stable in r²SCAN or might become so, and the hybrid hasn't tested any other charge. The valence-band top is the perfect cell's highest level, moved by r²SCAN's step from its k-point to the true top, and the gap of 1.0 eV is HSE06's by our DFT code.", "As the Fermi level rises through the gap, the defect's charge goes from +1 to 0. (+1/0) lies 0.84 eV above the valence-band top and 0.14 eV below the conduction-band bottom. No negative state was found to be stable in the gap (though the crossing (0/−1) lies only 0.14 eV inside the conduction band).", "Counting from the valence-band top, the study from r²SCAN's energies, in the same gap, has (+1/0) at 0.81 eV.", "At a charge of +1, it has 4 P at 2.30 to 2.39 Å, where Si had 4 P at 2.21 to 2.29 Å. At a charge of 0, with one unpaired electron and 53% of the atoms' spin on two P and one As, it has 4 P at 2.32 to 2.47 Å, where Si had 4 P at 2.21 to 2.29 Å.", "The remaining notes are on the crystal's structure and ground state.", "At its size, the gap in r²SCAN is typically 20 to 40% too narrow, by our tests, and can be under half the real one."]}, "run_times": {"this_property": ["Our DFT code, r²SCAN single point (12 atoms, 36 k-points): 8 s on 4 vCPUs (AMD EPYC).", "Our DFT code, HSE06 single point with band energies (12 atoms, 80 k-points, bands at 4 k-points): 1.9 min on 16 vCPUs (AMD EPYC).", "Our DFT code, r²SCAN single point with band energies (12 atoms, 100 k-points, bands at 4 k-points): 13 s on 4 vCPUs (AMD EPYC).", "Our DFT code, r²SCAN DFPT permittivity and Born charges with their ground state (12 atoms, 36 k-points): 66 s on 16 vCPUs (AMD EPYC).", "Our DFT code, r²SCAN DFPT Γ-point phonons with their ground state (12 atoms, 36 k-points): 7.7 min on 16 vCPUs (AMD EPYC).", "pydefect, finite-size charge corrections, 15 runs: 2 to 3 s each on 4 vCPUs, summing to 33 s.", "Its runs, timed or not, include those on the perfect crystal, and the semilocal search for the defect's structures."]}}